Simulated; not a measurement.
{"formula": "Cd2ZnSe2S", "space_group": "Cmc2_1", "property": "electronic permittivity and Born charges", "method": {"name": "HSE06 perturbation theory, with the ions held, on the structure from r²SCAN+rVV10", "program": "dft", "known_error": "In our tests of HSE06 on 19 crystals without moments, the electronic permittivity was typically 2% from the measured one, and at worst 35% too low."}, "notes": ["The indices and the reflectance, at normal incidence, hold well below the gap and above the vibrations, and the polarisability is by Clausius and Mossotti's relation. A single permittivity is a mean over directions, and the single index and the reflectance follow from the mean electronic permittivity. The principal indices are listed lowest first, and the birefringence is their spread.", "Tensors have x along a and y in the plane of a and b, and a Born tensor is that of the atom at its site's listed position, with a row for each direction of the field.", "The structure's stability wasn't tested in HSE06.", "The remaining notes are on the crystal's structure and ground state.", "The gap in r²SCAN+rVV10 is typically 20 to 30% too narrow, by our tests."], "caution": "Some of these results are doubtful; see the notes after them.", "structure": {"cell": {"a": 12.505, "b": 7.166, "c": 6.708}, "sites": [["Cd", "8b", 0.1588, 0.1754, 0], ["Zn", "4a", 0, 0.3515, 0.4833], ["Se", "8b", 0.1557, 0.1793, 0.6059], ["S", "4a", 0, 0.3563, 0.1348]], "relaxed_in": "r²SCAN+rVV10", "starting_structure": "a calculated one from the Alexandria database"}, "values": {"electronic_permittivity": 5.73, "refractive_index": 2.39, "principal_refractive_indices": [2.384, 2.394, 2.401], "birefringence": 0.017, "reflectance_below_the_gap": 0.169, "electronic_polarisability_Å3_per_formula_unit": 21.9, "electronic_permittivity_tensor": [[5.76, 0, 0], [0, 5.68, 0], [0, 0, 5.73]], "born_charges_e": [{"site": "Cd", "mean": 2.18, "tensor": [[2.13, -0.02, -0.02], [0.07, 2.14, 0.02], [0.06, -0.04, 2.25]]}, {"site": "Zn", "mean": 2.06, "tensor": [[2.11, 0, 0], [0, 2.0, 0.02], [0, -0.08, 2.07]]}, {"site": "Se", "mean": -2.06, "tensor": [[-2.09, 0.1, -0.09], [0.03, -2.0, 0.06], [-0.02, 0.01, -2.08]]}, {"site": "S", "mean": -2.3, "tensor": [[-2.19, 0, 0], [0, -2.28, 0.12], [0, 0.04, -2.42]]}]}, "ground_state": {"method": "r²SCAN+rVV10", "program": "dft", "energy_above_hull_meV_per_atom": 22, "magnetic_order": "none"}, "notes_on_the_results": {"notes": ["The DFT code puts the error of ε∞ from its k-points at 0.059, or 1.0% of its mean, which is within the 5% that we allow.", "Where the gap without exact exchange is narrow or closed, as it is here, HSE06's electronic permittivity can be far off."]}, "run_times": {"this_property": ["HSE06 single point (12 atoms, 36 k-points): 42 s on 16 vCPUs (AMD EPYC).", "HSE06 DFPT permittivity and Born charges with their ground state (12 atoms, 36 k-points, 8×8×8 k-mesh for the field's response in a reduced basis, 2×2×2 k-mesh for the exact exchange in that response): 34 min on 32 vCPUs (AMD EPYC).", "Together these used 18 vCPU-hours."]}}